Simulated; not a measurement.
{"material": "Al₀.₈₇₅Ga₀.₁₂₅N/Al₀.₄₃₇₅Ga₀.₅₆₂₅N on GaN(0001)", "family": "junctions of wurtzite nitrides and oxides", "design": {"substrate": "GaN", "face": "0001", "first": "Al0.875Ga0.125N", "second": "Al0.4375Ga0.5625N"}, "junction": "Al₀.₈₇₅Ga₀.₁₂₅N/Al₀.₄₃₇₅Ga₀.₅₆₂₅N on GaN(0001)", "substrate": "GaN", "face": "0001", "method": "VASP. Each layer is strained to the substrate's lattice and relaxed in r²SCAN+rVV10. Its band edges are HSE06's, plus the shift that spin–orbit coupling gives the valence edge in r²SCAN. A superlattice of the two, relaxed in r²SCAN, lines them up. An alloy's conduction edge is the centre of its lowest unfolded valley.", "check_against_measurements": {"summary": "Against ten measured wurtzite junctions, all with GaN or ZnO as one side, changes in the barrier for holes were worse than predicting none. That comes from ScAlN on GaN, which missed a second-hand value (Jin et al., 2020, as quoted by Lonergan et al., 2026) by 0.79 eV. Our DFT code gives the same barrier within 0.01, and the cause is unchecked. Scandium was left out of these rules after that was seen. The other nine missed by 0.07 on average, where their measured barriers average only 0.11 and none is over 0.25, so they miss the bar too. Of four barriers for electrons, two came out at about half the measured value, and one at over twice it. Larger barriers are unchecked, and the gaps weren't scored.", "properties": {"barrier for electrons": {"bar": "missed, with only four measured junctions against the six needed, which were 0.18 eV off on barriers that average 0.33", "least_change_taken_as_resolved": "0.35 eV"}, "barrier for holes": {"bar": "missed, with an error in a change of 0.25 eV, or 0.09 without one junction with scandium, where predicting no change has 0.17 and the bar is half of that", "least_change_taken_as_resolved": "0.35 eV"}}, "failed": {"barrier for holes, counting one junction with scandium, which was then left out of the family": "an error in a change of 0.25 eV, against a bar of 0.09 and 0.17 for predicting no change"}}, "limits": "The atoms are at rest and the interfaces abrupt. Each layer is taken as coherent and uniform, whether or not it could be grown so. This method's gaps are mostly too small, by up to about 0.3 eV in cubic III–V compounds, 0.5 in cubic II–VI ones and 0.9 in ZnO, so it can close a narrow gap that is really open. On this polar face the layers' polarisation gives them fields. The barriers are the steps at the interfaces, without those. An alloy's small cell can split its top valence bands without any strain, which lifts its valence edge. The small cell also mixes the valleys, so the conduction edge can lie 0.3 eV above the cell's lowest level, and is then uncertain by about 0.1. The line-up is the mean over two cuts of the alloy's cell, of which the first is shown.", "definition": "A barrier is the step in energy that a carrier meets in passing from the first layer into the second, as the mean of the superlattice's two interfaces. For electrons it is the second layer's conduction edge less the first's, and for holes the first layer's valence edge less the second's.", "barriers_eV": {"HSE06": {"electrons": -0.605, "holes": -0.192}, "HSE06 with spin–orbit coupling": {"electrons": -0.605, "holes": -0.192}}, "alignment_as_calculated": "of type I, with both carriers in the second layer, though its smaller barrier is near enough to zero for the method's error to change the type", "fields_along_0001_in_the_superlattices_layers_MV_per_cm": [2.6, -3.0], "first_layer": {"material": "Al0.875Ga0.125N", "cell": "one special quasirandom structure of 32 atoms", "unstrained_a_by_Vegards_law_A": 3.112, "mean_strain_in_plane_percent": 2.25, "strain_along_growth_axis_percent": -1.19, "mean_tensile_stress_in_plane_GPa": 10.2, "mean_bond_lengths_A": {"Al–N": 1.911, "Ga–N": 1.963}, "band_gap_eV": {"HSE06": 4.8, "HSE06 with spin–orbit coupling": 4.799}, "HSE06_valleys_above_conduction_edge_eV": {"Γ": [0.0], "U": [1.2, 1.2, 1.2], "K": [1.54], "M": [1.73, 1.72, 1.73]}, "r2SCAN_splitting_of_top_two_valence_bands_by_strain_and_the_cells_low_symmetry_eV": 0.385, "structure_before_relaxing": {"cell_A": [[6.364, 0.0, 0.0], [-3.182, 5.511, 0.0], [0.0, 0.0, 9.86]], "symbols": ["Al", "N", "Al", "N", "Al", "N", "Al", "N", "Al", "N", "Al", "N", "Al", "N", "Al", "N", "Al", "N", "Al", "N", "Al", "N", "Ga", "N", "Al", "N", "Al", "N", "Ga", "N", "Al", "N"], "positions_A": [[0.0, 1.837, 1.232], [0.0, 1.837, 3.081], [1.591, 0.919, 3.697], [1.591, 0.919, 0.616], [0.0, 1.837, 6.162], [0.0, 1.837, 8.011], [1.591, 0.919, 8.627], [1.591, 0.919, 5.546], [-1.591, 4.593, 1.232], [-1.591, 4.593, 3.081], [0.0, 3.674, 3.697], [0.0, 3.674, 0.616], [-1.591, 4.593, 6.162], [-1.591, 4.593, 8.011], [0.0, 3.674, 8.627], [0.0, 3.674, 5.546], [3.182, 1.837, 1.232], [3.182, 1.837, 3.081], [4.773, 0.919, 3.697], [4.773, 0.919, 0.616], [3.182, 1.837, 6.162], [3.182, 1.837, 8.011], [4.773, 0.919, 8.627], [4.773, 0.919, 5.546], [1.591, 4.593, 1.232], [1.591, 4.593, 3.081], [3.182, 3.674, 3.697], [3.182, 3.674, 0.616], [1.591, 4.593, 6.162], [1.591, 4.593, 8.011], [3.182, 3.674, 8.627], [3.182, 3.674, 5.546]]}, "structure_after_relaxing": {"cell_A": [[6.364, 0.0, 0.0], [-3.182, 5.511, 0.0], [0.0, 0.0, 9.873]], "symbols": ["Al", "N", "Al", "N", "Al", "N", "Al", "N", "Al", "N", "Al", "N", "Al", "N", "Al", "N", "Al", "N", "Al", "N", "Al", "N", "Ga", "N", "Al", "N", "Al", "N", "Ga", "N", "Al", "N"], "positions_A": [[0.007, 1.839, 1.217], [0.006, 1.837, 3.116], [1.591, 0.917, 3.673], [1.591, 0.919, 0.645], [0.003, 1.838, 6.129], [0.036, 1.859, 8.033], [1.591, 0.919, 8.61], [1.591, 0.915, 5.579], [-1.591, 4.594, 1.206], [-1.591, 4.596, 3.106], [-0.004, 3.674, 3.661], [-0.003, 3.672, 0.653], [-1.591, 4.593, 6.14], [-1.591, 4.593, 8.054], [-0.006, 3.672, 8.621], [-0.039, 3.656, 5.559], [3.175, 1.839, 1.217], [3.176, 1.837, 3.116], [4.773, 0.921, 3.658], [4.773, 0.921, 0.711], [3.179, 1.838, 6.129], [3.146, 1.859, 8.033], [4.773, 0.926, 8.623], [4.773, 0.959, 5.562], [1.591, 4.586, 1.213], [1.591, 4.589, 3.117], [3.186, 3.674, 3.661], [3.185, 3.672, 0.653], [1.591, 4.59, 6.132], [1.591, 4.553, 8.09], [3.188, 3.672, 8.621], [3.221, 3.656, 5.559]]}}, "second_layer": {"material": "Al0.4375Ga0.5625N", "cell": "one special quasirandom structure of 32 atoms", "unstrained_a_by_Vegards_law_A": 3.147, "mean_strain_in_plane_percent": 1.11, "strain_along_growth_axis_percent": -0.41, "mean_tensile_stress_in_plane_GPa": 5.3, "mean_bond_lengths_A": {"Al–N": 1.905, "Ga–N": 1.956}, "band_gap_eV": {"HSE06": 4.002, "HSE06 with spin–orbit coupling": 4.003}, "HSE06_valleys_above_conduction_edge_eV": {"Γ": [0.0], "U": [1.68, 1.68, 1.68], "M": [2.38, 2.34, 2.36], "K": [2.34]}, "r2SCAN_splitting_of_top_two_valence_bands_by_strain_and_the_cells_low_symmetry_eV": 0.102, "structure_before_relaxing": {"cell_A": [[6.364, 0.0, 0.0], [-3.182, 5.511, 0.0], [0.0, 0.0, 10.111]], "symbols": ["Al", "N", "Al", "N", "Ga", "N", "Ga", "N", "Al", "N", "Al", "N", "Ga", "N", "Ga", "N", "Ga", "N", "Ga", "N", "Al", "N", "Ga", "N", "Ga", "N", "Al", "N", "Ga", "N", "Al", "N"], "positions_A": [[0.0, 1.837, 1.264], [0.0, 1.837, 3.16], [1.591, 0.919, 3.792], [1.591, 0.919, 0.632], [0.0, 1.837, 6.319], [0.0, 1.837, 8.215], [1.591, 0.919, 8.847], [1.591, 0.919, 5.687], [-1.591, 4.593, 1.264], [-1.591, 4.593, 3.16], [0.0, 3.674, 3.792], [0.0, 3.674, 0.632], [-1.591, 4.593, 6.319], [-1.591, 4.593, 8.215], [0.0, 3.674, 8.847], [0.0, 3.674, 5.687], [3.182, 1.837, 1.264], [3.182, 1.837, 3.16], [4.773, 0.919, 3.792], [4.773, 0.919, 0.632], [3.182, 1.837, 6.319], [3.182, 1.837, 8.215], [4.773, 0.919, 8.847], [4.773, 0.919, 5.687], [1.591, 4.593, 1.264], [1.591, 4.593, 3.16], [3.182, 3.674, 3.792], [3.182, 3.674, 0.632], [1.591, 4.593, 6.319], [1.591, 4.593, 8.215], [3.182, 3.674, 8.847], [3.182, 3.674, 5.687]]}, "structure_after_relaxing": {"cell_A": [[6.364, 0.0, 0.0], [-3.182, 5.511, 0.0], [0.0, 0.0, 10.137]], "symbols": ["Al", "N", "Al", "N", "Ga", "N", "Ga", "N", "Al", "N", "Al", "N", "Ga", "N", "Ga", "N", "Ga", "N", "Ga", "N", "Al", "N", "Ga", "N", "Ga", "N", "Al", "N", "Ga", "N", "Al", "N"], "positions_A": [[0.004, 1.837, 1.272], [0.036, 1.854, 3.171], [1.59, 0.916, 3.771], [1.558, 0.897, 0.693], [0.008, 1.84, 6.3], [0.004, 1.841, 8.246], [1.594, 0.918, 8.867], [1.627, 0.935, 5.672], [-1.596, 4.592, 1.271], [-1.597, 4.593, 3.182], [-0.005, 3.673, 3.758], [-0.037, 3.655, 0.704], [-1.592, 4.592, 6.301], [-1.624, 4.574, 8.258], [-0.006, 3.675, 8.879], [-0.002, 3.676, 5.651], [3.18, 1.845, 1.264], [3.147, 1.861, 3.213], [4.774, 0.922, 3.787], [4.807, 0.941, 0.676], [3.174, 1.842, 6.308], [3.175, 1.878, 8.216], [4.767, 0.924, 8.853], [4.738, 0.937, 5.739], [1.601, 4.588, 1.263], [1.597, 4.553, 3.218], [3.188, 3.675, 3.786], [3.222, 3.694, 0.616], [1.592, 4.583, 6.311], [1.621, 4.569, 8.273], [3.185, 3.67, 8.855], [3.184, 3.634, 5.678]]}}, "superlattice_before_relaxing": {"cell_A": [[6.364, 0.0, 0.0], [-3.182, 5.511, 0.0], [0.0, 0.0, 30.014]], "symbols": ["Al", "N", "Al", "N", "Al", "N", "Al", "N", "Al", "N", "Al", "N", "Al", "N", "Al", "N", "Al", "N", "Al", "N", "Al", "N", "Ga", "N", "Al", "N", "Al", "N", "Ga", "N", "Al", "N", "Al", "N", "Al", "N", "Al", "N", "Al", "N", "Al", "N", "Al", "N", "Al", "N", "Al", "N", "Al", "N", "Al", "N", "Ga", "N", "Ga", "N", "Al", "N", "Al", "N", "Ga", "N", "Ga", "N", "Ga", "N", "Ga", "N", "Al", "N", "Ga", "N", "Ga", "N", "Al", "N", "Ga", "N", "Al", "N", "Al", "N", "Al", "N", "Al", "N", "Al", "N", "Ga", "N", "Ga", "N", "Ga", "N", "Al", "N"], "positions_A": [[0.007, 1.839, 1.217], [0.006, 1.837, 3.116], [1.591, 0.917, 3.673], [1.591, 0.919, 0.645], [0.003, 1.838, 6.129], [0.036, 1.859, 8.033], [1.591, 0.919, 8.61], [1.591, 0.915, 5.579], [-1.591, 4.594, 1.206], [-1.591, 4.596, 3.106], [-0.004, 3.674, 3.661], [-0.003, 3.672, 0.653], [-1.591, 4.593, 6.14], [-1.591, 4.593, 8.054], [-0.006, 3.672, 8.621], [-0.039, 3.656, 5.559], [3.175, 1.839, 1.217], [3.176, 1.837, 3.116], [4.773, 0.921, 3.658], [4.773, 0.921, 0.711], [3.179, 1.838, 6.129], [3.146, 1.859, 8.033], [4.773, 0.926, 8.623], [4.773, 0.959, 5.562], [1.591, 4.586, 1.213], [1.591, 4.589, 3.117], [3.186, 3.674, 3.661], [3.185, 3.672, 0.653], [1.591, 4.59, 6.132], [1.591, 4.553, 8.09], [3.188, 3.672, 8.621], [3.221, 3.656, 5.559], [0.007, 1.839, 11.09], [0.006, 1.837, 12.989], [1.591, 0.917, 13.546], [1.591, 0.919, 10.518], [-1.591, 4.594, 11.079], [-1.591, 4.596, 12.979], [-0.004, 3.674, 13.534], [-0.003, 3.672, 10.527], [3.175, 1.839, 11.09], [3.176, 1.837, 12.989], [4.773, 0.921, 13.531], [4.773, 0.921, 10.584], [1.591, 4.586, 11.086], [1.591, 4.589, 12.99], [3.186, 3.674, 13.534], [3.185, 3.672, 10.527], [0.004, 1.837, 16.082], [0.036, 1.854, 17.981], [1.59, 0.916, 18.581], [1.558, 0.897, 15.502], [0.008, 1.84, 21.109], [0.004, 1.841, 23.055], [1.594, 0.918, 23.676], [1.627, 0.935, 20.482], [-1.596, 4.592, 16.081], [-1.597, 4.593, 17.992], [-0.005, 3.673, 18.567], [-0.037, 3.655, 15.514], [-1.592, 4.592, 21.111], [-1.624, 4.574, 23.068], [-0.006, 3.675, 23.688], [-0.002, 3.676, 20.46], [3.18, 1.845, 16.074], [3.147, 1.861, 18.022], [4.774, 0.922, 18.596], [4.807, 0.941, 15.486], [3.174, 1.842, 21.117], [3.175, 1.878, 23.026], [4.767, 0.924, 23.663], [4.738, 0.937, 20.549], [1.601, 4.588, 16.072], [1.597, 4.553, 18.027], [3.188, 3.675, 18.595], [3.222, 3.694, 15.425], [1.592, 4.583, 21.12], [1.621, 4.569, 23.083], [3.185, 3.67, 23.664], [3.184, 3.634, 20.488], [0.004, 1.837, 26.218], [0.036, 1.854, 28.117], [1.59, 0.916, 28.717], [1.558, 0.897, 25.639], [-1.596, 4.592, 26.218], [-1.597, 4.593, 28.128], [-0.005, 3.673, 28.704], [-0.037, 3.655, 25.65], [3.18, 1.845, 26.211], [3.147, 1.861, 28.159], [4.774, 0.922, 28.733], [4.807, 0.941, 25.622], [1.601, 4.588, 26.209], [1.597, 4.553, 28.164], [3.188, 3.675, 28.732], [3.222, 3.694, 25.562]]}, "superlattice_after_relaxing": {"cell_A": [[6.364, 0.0, 0.0], [-3.182, 5.511, 0.0], [0.0, 0.0, 30.014]], "symbols": ["Al", "N", "Al", "N", "Al", "N", "Al", "N", "Al", "N", "Al", "N", "Al", "N", "Al", "N", "Al", "N", "Al", "N", "Al", "N", "Ga", "N", "Al", "N", "Al", "N", "Ga", "N", "Al", "N", "Al", "N", "Al", "N", "Al", "N", "Al", "N", "Al", "N", "Al", "N", "Al", "N", "Al", "N", "Al", "N", "Al", "N", "Ga", "N", "Ga", "N", "Al", "N", "Al", "N", "Ga", "N", "Ga", "N", "Ga", "N", "Ga", "N", "Al", "N", "Ga", "N", "Ga", "N", "Al", "N", "Ga", "N", "Al", "N", "Al", "N", "Al", "N", "Al", "N", "Al", "N", "Ga", "N", "Ga", "N", "Ga", "N", "Al", "N"], "positions_A": [[0.008, 1.84, 1.198], [0.007, 1.838, 3.095], [1.592, 0.916, 3.663], [1.589, 0.917, 0.615], [0.003, 1.837, 6.129], [0.035, 1.858, 8.032], [1.591, 0.918, 8.619], [1.592, 0.914, 5.568], [-1.589, 4.595, 1.189], [-1.589, 4.595, 3.087], [-0.004, 3.673, 3.655], [-0.001, 3.673, 0.618], [-1.591, 4.592, 6.14], [-1.592, 4.592, 8.053], [-0.006, 3.671, 8.629], [-0.038, 3.655, 5.55], [3.176, 1.838, 1.194], [3.177, 1.836, 3.093], [4.773, 0.921, 3.649], [4.776, 0.919, 0.682], [3.18, 1.838, 6.13], [3.146, 1.858, 8.032], [4.773, 0.926, 8.635], [4.773, 0.959, 5.551], [1.591, 4.586, 1.198], [1.591, 4.589, 3.1], [3.187, 3.673, 3.652], [3.185, 3.676, 0.629], [1.592, 4.589, 6.134], [1.591, 4.552, 8.091], [3.188, 3.67, 8.633], [3.221, 3.654, 5.548], [0.007, 1.84, 11.109], [0.005, 1.839, 13.005], [1.587, 0.914, 13.572], [1.591, 0.919, 10.526], [-1.59, 4.593, 11.096], [-1.589, 4.594, 12.994], [-0.006, 3.673, 13.571], [-0.003, 3.671, 10.532], [3.174, 1.838, 11.114], [3.175, 1.836, 13.013], [4.776, 0.919, 13.558], [4.772, 0.92, 10.595], [1.589, 4.584, 11.107], [1.587, 4.587, 13.009], [3.185, 3.677, 13.562], [3.184, 3.671, 10.537], [0.004, 1.838, 16.061], [0.036, 1.856, 17.972], [1.59, 0.917, 18.57], [1.554, 0.894, 15.473], [0.007, 1.84, 21.106], [0.004, 1.841, 23.063], [1.594, 0.918, 23.676], [1.626, 0.937, 20.481], [-1.591, 4.594, 16.07], [-1.593, 4.594, 17.988], [-0.006, 3.673, 18.561], [-0.039, 3.655, 15.476], [-1.594, 4.593, 21.104], [-1.626, 4.575, 23.072], [-0.006, 3.677, 23.685], [-0.003, 3.676, 20.462], [3.179, 1.838, 16.058], [3.147, 1.858, 18.017], [4.774, 0.924, 18.586], [4.809, 0.939, 15.457], [3.173, 1.843, 21.111], [3.175, 1.88, 23.031], [4.767, 0.924, 23.665], [4.737, 0.939, 20.55], [1.592, 4.591, 16.062], [1.593, 4.554, 18.025], [3.188, 3.675, 18.579], [3.22, 3.697, 15.453], [1.593, 4.584, 21.113], [1.622, 4.57, 23.088], [3.185, 3.671, 23.667], [3.184, 3.634, 20.483], [0.006, 1.84, 26.223], [0.038, 1.858, 28.128], [1.587, 0.915, 28.726], [1.559, 0.897, 25.652], [-1.594, 4.591, 26.224], [-1.594, 4.591, 28.144], [-0.004, 3.672, 28.725], [-0.037, 3.656, 25.658], [3.18, 1.846, 26.222], [3.148, 1.862, 28.184], [4.781, 0.922, 28.738], [4.807, 0.941, 25.637], [1.599, 4.587, 26.216], [1.596, 4.551, 28.181], [3.189, 3.679, 28.745], [3.222, 3.694, 25.574]]}, "run_times": ["r²SCAN+rVV10 relaxation of a strained layer in VASP, 2 runs (32 atoms): 709 to 1,260 s each on 16 vCPUs (Intel Xeon).", "r²SCAN and HSE06 levels of a strained layer in VASP, 2 runs (32 atoms): 1,027 to 2,213 s each on 16 vCPUs (AMD EPYC).", "r²SCAN levels of a strained layer, without and with spin–orbit coupling, in VASP, 2 runs (32 atoms): 379 to 656 s each on 16 vCPUs (Intel Xeon).", "r²SCAN relaxation of the superlattice in VASP, 2 runs (96 atoms): 539 to 1,410 s each on 60 vCPUs (AMD EPYC)."]}